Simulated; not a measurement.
{"material": "amorphous SiO₂/largely crystalline HfO₂ with an oxide layer of 75% Nb and 25% Ca", "family": "dipole layers between amorphous silica and largely crystalline hafnia", "design": {"dopant": "Ca", "codopant": "Nb", "share": 75}, "added_cations_1e14_per_cm2": {"Ca": 1.81, "Nb": 5.44}, "method": "Learned potentials made this structure. NEP89 quenched the two films, and PET-MAD relaxed them, and then, with every mass set to 25 u, melted the middle of the stack at 5000 K, held it at 3200 K for 4.5 ps, cooled it to 1400 K in 9 ps and then to 100 K, and relaxed it. r²SCAN at 500 eV (PAW, Γ point, dipole correction) then relaxed it for up to 12 steps, towards 0.12 eV/Å. Atoms tagged 0 stayed where the potentials put them, and those tagged 2 moved as one body. The undoped stacks' and crystalline oxides' values were calculated beforehand in the DFT code, with the same PAW files. A threshold shift is the vacuum step of a blank, which is the same stack with a layer of HfO₂, less this stack's.", "check_against_measurements": "This method missed its check: for six elements, differences between mean shifts were 0.32 V off, where 0.25 was allowed and predicting no change gives 0.44. That supports a large change's direction, and not its size. The other quantities are unchecked. No measured shift was compared for Ca. No measured shift was compared for Nb.", "limits": "There is no silicon channel, gate metal or fixed charge, and the layer was put at the interface by hand. The potentials have no explicit long-range electrostatics. PET-MAD's energies favour large dipoles more than r²SCAN's do, so it probably exaggerates differences between layers. The slab's free faces can set its gap. The melt's height is fixed by an assumed volume for each oxide, which the added thickness mostly repeats.", "note": "This is one small glass. Its step scatters from glass to glass by 0.6 to 1.2 V, depending on the layer, so only the mean of many is a prediction. A state's shares are as the DFT code divides it among the atoms, and another division would give other shares.", "zero_of_the_shifts": "The blank only adds HfO₂ to HfO₂, which should shift nothing, yet its vacuum step lies 0.26 ± 0.05 V from that of the stack with no layer, for an unknown cause. So the zero of these shifts is unsure by about that much, and those from the blank were mostly more negative than the measured ones.", "threshold_shift_of_all_cells_V": {"mean": -0.289, "standard_error": 0.073, "cells": 126, "mean_from_the_stack_with_no_layer": -0.029}, "r2SCAN": {"vacuum_step_hafnia_less_silica_eV": 0.299, "slab_gap_eV": 2.876, "highest_filled_state_shares": {"Si": 0.0, "O": 0.95, "Hf": 0.05, "Ca": 0.0, "Nb": 0.0}, "lowest_empty_state_shares": {"Si": 0.02, "O": 0.35, "Hf": 0.01, "Ca": 0.01, "Nb": 0.61}, "threshold_shift_V": -2.216, "largest_force_left_eV_per_angstrom": 0.054, "dopants": {"Ca": {"effective_coordination_number": 5.16, "oxygen_bond_angstrom": 2.398, "share_of_its_oxygens_on_Si": 0.55, "share_of_its_oxygens_on_Hf": 0.27}, "Nb": {"effective_coordination_number": 4.48, "oxygen_bond_angstrom": 1.907, "share_of_its_oxygens_on_Si": 0.44, "share_of_its_oxygens_on_Hf": 0.32}}, "Si_O_Si_bridges": 42, "oxygens_on_one_Si": 12, "O_O_bonds": 0}, "structure_from_the_learned_potentials": {"cell_angstrom": [10.5, 10.5, 29.0], "elements": "Si Si O O Si O Si O O O O O Si O O O Si O O O O Si O O Si O O O O O Si O O O O O O Si O O Si O O O Si O O O O O O Si O Si O O O Si O Si Si O Si Si Si Si Si O Si O Si O O O O Hf O Hf O O Hf O O Hf Hf Hf O Hf Hf O Hf O O O O O O O O Hf Hf O O O Hf Hf O Hf O O O O O Hf O O Hf Hf O O O Hf O O O O O Hf O O O Hf Hf O O O O Hf Hf Hf O O O O O Ca O O O O O O Nb O O O Nb Ca Nb O Nb Nb O O O O O Nb O", "tags": "1110110010101001010011110011100110001110111001110010000001111010000001102221222211111211211112222121222122122211211222111121112111222122112121211111111111111111111111111", "positions_angstrom": [[6.335, 7.48, 15.002], [9.525, 3.364, 11.335], [9.57, 7.741, 9.765], [8.092, 8.083, 7.548], [0.116, 2.423, 8.781], [5.331, 7.936, 16.191], [3.524, 4.917, 7.573], [3.116, 3.634, 6.629], [6.3, 8.613, 13.725], [4.098, 6.416, 5.082], [4.296, 3.246, 11.318], [0.769, 2.7, 5.652], [0.734, 1.923, 13.147], [2.774, 8.664, 6.052], [2.64, 6.227, 7.214], [7.706, 1.808, 9.409], [5.498, 5.743, 5.714], [0.018, 3.41, 10.063], [1.29, 6.825, 5.126], [4.812, 10.078, 5.646], [3.368, 5.718, 11.253], [4.29, 4.663, 10.493], [8.752, 1.884, 11.449], [3.046, 1.002, 10.347], [6.309, 0.128, 5.84], [5.06, 5.32, 7.22], [3.538, 5.296, 13.792], [1.722, 7.053, 13.128], [3.537, 4.444, 9.097], [6.863, 2.955, 7.283], [2.055, 2.389, 6.609], [5.214, 1.535, 9.178], [0.086, 7.305, 16.573], [10.346, 6.828, 7.467], [1.585, 2.335, 8.167], [8.13, 5.674, 8.561], [10.399, 3.281, 12.676], [8.755, 0.836, 10.162], [4.771, 0.989, 12.341], [6.619, 6.899, 5.658], [9.49, 10.042, 13.451], [10.124, 0.946, 9.319], [7.481, 7.088, 10.87], [3.594, 10.123, 8.081], [2.75, 7.057, 5.821], [8.333, 4.482, 11.095], [5.922, 4.993, 10.281], [8.132, 9.868, 10.354], [6.418, 1.572, 5.081], [9.166, 7.465, 5.226], [10.463, 9.193, 14.473], [3.431, 10.082, 6.474], [10.021, 4.987, 5.715], [7.791, 7.989, 5.94], [2.642, 0.963, 6.11], [6.151, 4.342, 5.106], [6.517, 0.387, 7.425], [3.138, 6.414, 12.723], [9.096, 8.782, 12.374], [4.214, 0.209, 9.496], [3.524, 1.806, 11.673], [9.66, 3.036, 7.636], [7.462, 5.58, 10.163], [9.029, 7.041, 8.387], [10.364, 6.546, 5.856], [6.956, 3.012, 5.65], [6.589, 1.735, 8.31], [8.534, 3.008, 5.253], [9.867, 3.431, 6.061], [0.092, 0.517, 12.644], [8.581, 8.356, 10.917], [7.341, 9.453, 5.387], [5.996, 7.468, 23.913], [8.389, 9.216, 21.906], [3.189, 0.467, 23.861], [8.106, 5.716, 19.735], [5.667, 2.217, 22.102], [9.806, 0.464, 22.391], [5.996, 0.468, 23.914], [3.139, 9.218, 21.904], [0.322, 7.56, 18.598], [9.577, 2.148, 18.284], [2.551, 0.496, 16.267], [2.96, 2.207, 19.798], [0.33, 3.961, 18.538], [7.14, 9.216, 23.491], [1.576, 2.083, 18.105], [8.148, 2.244, 19.738], [4.554, 7.467, 22.387], [2.241, 2.1, 12.571], [2.875, 9.237, 19.794], [6.997, 3.96, 19.931], [4.311, 0.434, 20.176], [5.667, 5.716, 22.101], [3.138, 2.218, 21.904], [0.747, 0.464, 23.917], [3.138, 5.72, 21.904], [6.593, 9.244, 18.322], [8.437, 3.968, 23.865], [5.516, 4.026, 18.49], [1.892, 5.714, 23.492], [5.996, 3.968, 23.915], [0.417, 9.216, 22.104], [9.52, 7.377, 20.186], [7.141, 5.716, 23.492], [1.892, 2.215, 23.491], [9.527, 4.008, 20.203], [7.141, 2.216, 23.492], [0.746, 3.965, 23.919], [3.187, 3.967, 23.86], [6.994, 7.444, 19.995], [0.785, 1.911, 14.747], [8.388, 2.218, 21.907], [5.544, 7.447, 18.452], [1.782, 3.874, 19.961], [3.188, 7.468, 23.863], [9.804, 7.465, 22.392], [4.555, 3.968, 22.387], [4.05, 9.264, 18.071], [5.631, 4.037, 16.422], [4.206, 5.714, 18.298], [2.867, 5.73, 19.793], [0.416, 5.715, 22.105], [9.442, 9.312, 18.371], [0.864, 3.936, 16.531], [1.796, 7.531, 20.095], [0.416, 2.215, 22.107], [5.584, 0.553, 18.478], [4.289, 3.967, 20.25], [9.526, 0.501, 20.312], [0.748, 7.465, 23.916], [1.893, 9.214, 23.491], [9.804, 3.965, 22.392], [9.36, 5.57, 18.053], [8.437, 7.467, 23.866], [8.438, 0.466, 23.864], [1.75, 0.507, 20.106], [8.034, 9.227, 19.793], [4.556, 0.468, 22.389], [0.247, 0.423, 18.734], [5.667, 9.218, 22.101], [7.023, 0.543, 19.999], [8.388, 5.719, 21.907], [4.272, 2.279, 18.283], [6.715, 5.786, 18.179], [6.463, 2.434, 11.86], [4.869, 9.645, 10.547], [8.337, 0.414, 14.099], [6.077, 3.17, 13.865], [4.317, 7.56, 20.154], [4.116, 7.719, 12.455], [5.934, 6.033, 14.38], [5.017, 4.378, 14.748], [1.344, 5.769, 18.453], [3.891, 9.814, 14.076], [6.828, 2.18, 18.06], [0.916, 7.637, 14.846], [7.355, 2.065, 15.675], [3.833, 9.7, 16.12], [1.422, 9.265, 18.306], [9.088, 5.813, 15.994], [1.954, 2.484, 16.126], [3.418, 3.19, 15.337], [10.231, 6.024, 14.535], [5.318, 0.336, 16.349], [2.506, 8.145, 15.641], [7.831, 7.214, 15.595], [4.913, 9.366, 12.656], [8.428, 4.179, 15.722]]}, "structure_after_r2SCAN": {"cell_angstrom": [10.5, 10.5, 29.0], "elements": "Si Si O O Si O Si O O O O O Si O O O Si O O O O Si O O Si O O O O O Si O O O O O O Si O O Si O O O Si O O O O O O Si O Si O O O Si O Si Si O Si Si Si Si Si O Si O Si O O O O Hf O Hf O O Hf O O Hf Hf Hf O Hf Hf O Hf O O O O O O O O Hf Hf O O O Hf Hf O Hf O O O O O Hf O O Hf Hf O O O Hf O O O O O Hf O O O Hf Hf O O O O Hf Hf Hf O O O O O Ca O O O O O O Nb O O O Nb Ca Nb O Nb Nb O O O O O Nb O", "tags": "1110110010101001010011110011100110001110111001110010000001111010000001102221222211111211211112222121222122122211211222111121112111222122112121211111111111111111111111111", "positions_angstrom": [[6.652, 7.617, 14.809], [9.583, 3.406, 11.338], [9.607, 7.76, 9.733], [8.092, 8.083, 7.548], [0.12, 2.43, 8.784], [5.69, 8.133, 16.008], [3.524, 4.917, 7.573], [3.116, 3.634, 6.629], [6.608, 8.718, 13.513], [4.098, 6.416, 5.082], [4.327, 3.312, 11.27], [0.769, 2.7, 5.652], [0.838, 1.984, 13.108], [2.774, 8.664, 6.052], [2.64, 6.227, 7.214], [7.649, 1.759, 9.461], [5.498, 5.743, 5.714], [0.048, 3.438, 10.042], [1.29, 6.825, 5.126], [4.812, 10.078, 5.646], [3.424, 5.828, 11.175], [4.313, 4.726, 10.467], [8.796, 1.944, 11.442], [3.088, 1.015, 10.344], [6.309, 0.128, 5.84], [5.06, 5.32, 7.22], [3.725, 5.516, 13.721], [1.956, 7.337, 12.985], [3.54, 4.454, 9.088], [6.863, 2.955, 7.283], [2.055, 2.389, 6.609], [5.156, 1.636, 9.065], [0.331, 7.507, 16.451], [10.346, 6.828, 7.467], [1.585, 2.335, 8.167], [8.13, 5.674, 8.561], [10.491, 3.343, 12.65], [8.772, 0.852, 10.205], [4.919, 1.084, 12.225], [6.619, 6.899, 5.658], [9.677, 10.101, 13.389], [10.103, 0.964, 9.302], [7.561, 7.107, 10.894], [3.594, 10.123, 8.081], [2.75, 7.057, 5.821], [8.376, 4.509, 11.08], [5.959, 5.025, 10.268], [8.184, 9.876, 10.419], [6.418, 1.572, 5.081], [9.166, 7.465, 5.226], [10.719, 9.367, 14.409], [3.431, 10.082, 6.474], [10.021, 4.987, 5.715], [7.791, 7.989, 5.94], [2.642, 0.963, 6.11], [6.151, 4.342, 5.106], [6.517, 0.387, 7.425], [3.324, 6.601, 12.624], [9.32, 8.79, 12.344], [4.246, 0.268, 9.452], [3.613, 1.851, 11.639], [9.66, 3.036, 7.636], [7.496, 5.612, 10.176], [9.029, 7.041, 8.387], [10.364, 6.546, 5.856], [6.956, 3.012, 5.65], [6.589, 1.735, 8.31], [8.534, 3.008, 5.253], [9.867, 3.431, 6.061], [0.218, 0.6, 12.523], [8.681, 8.365, 10.942], [7.341, 9.453, 5.387], [6.374, 7.706, 23.728], [8.766, 9.455, 21.721], [3.566, 0.705, 23.675], [8.468, 5.928, 19.555], [6.045, 2.456, 21.917], [10.183, 0.702, 22.206], [6.373, 0.706, 23.728], [3.516, 9.457, 21.718], [0.702, 7.814, 18.438], [9.961, 2.375, 18.111], [2.887, 0.679, 16.091], [3.335, 2.439, 19.626], [0.694, 4.186, 18.37], [7.517, 9.455, 23.305], [1.964, 2.316, 17.919], [8.527, 2.471, 19.557], [4.932, 7.706, 22.201], [2.346, 2.166, 12.547], [3.246, 9.466, 19.634], [7.365, 4.179, 19.75], [4.68, 0.653, 19.988], [6.045, 5.955, 21.916], [3.516, 2.457, 21.719], [1.124, 0.702, 23.731], [3.516, 5.959, 21.719], [6.968, 9.472, 18.14], [8.814, 4.207, 23.68], [5.875, 4.257, 18.328], [2.269, 5.953, 23.306], [6.373, 4.207, 23.73], [0.794, 9.454, 21.918], [9.879, 7.597, 19.981], [7.519, 5.955, 23.306], [2.269, 2.453, 23.306], [9.902, 4.234, 20.027], [7.518, 2.455, 23.306], [1.124, 4.204, 23.734], [3.564, 4.205, 23.674], [7.359, 7.664, 19.804], [0.903, 1.968, 14.706], [8.766, 2.457, 21.722], [5.916, 7.671, 18.278], [2.159, 4.104, 19.778], [3.566, 7.706, 23.677], [10.181, 7.703, 22.206], [4.933, 4.207, 22.202], [4.417, 9.458, 17.904], [5.878, 4.24, 16.251], [4.566, 5.951, 18.121], [3.228, 5.966, 19.614], [0.794, 5.954, 21.919], [9.817, 9.554, 18.198], [1.165, 4.133, 16.334], [2.162, 7.764, 19.932], [0.793, 2.454, 21.921], [5.963, 0.781, 18.314], [4.659, 4.213, 20.06], [9.894, 0.735, 20.123], [1.125, 7.703, 23.731], [2.27, 9.452, 23.305], [10.182, 4.203, 22.207], [9.676, 5.659, 17.852], [8.815, 7.706, 23.681], [8.815, 0.704, 23.679], [2.117, 0.75, 19.928], [8.404, 9.452, 19.611], [4.933, 0.707, 22.203], [0.622, 0.655, 18.56], [6.044, 9.456, 21.915], [7.391, 0.776, 19.819], [8.766, 5.958, 21.721], [4.658, 2.5, 18.125], [7.082, 6.006, 17.981], [6.523, 2.604, 11.708], [5.036, 9.734, 10.411], [8.511, 0.475, 13.995], [6.284, 3.344, 13.695], [4.685, 7.795, 19.972], [4.401, 7.798, 12.286], [6.172, 6.191, 14.203], [5.235, 4.552, 14.595], [1.695, 6.004, 18.274], [4.186, 9.876, 13.945], [7.204, 2.401, 17.866], [1.21, 7.825, 14.77], [7.587, 2.224, 15.491], [4.175, 9.887, 15.984], [1.804, 9.498, 18.138], [9.4, 5.927, 15.831], [2.2, 2.645, 15.948], [3.657, 3.322, 15.118], [10.632, 6.149, 14.44], [5.65, 0.543, 16.172], [2.805, 8.315, 15.554], [8.162, 7.332, 15.348], [5.171, 9.451, 12.508], [8.7, 4.333, 15.474]]}, "run_times": ["melt and quench of 2 cells with the learned potential PET-MAD, 64 runs (169 atoms): 3,051 to 6,367 s each on 4 vCPUs (AMD EPYC).", "r²SCAN relaxation, 128 runs (169 atoms): 98 to 828 s each on 16 vCPUs (AMD EPYC, Intel Xeon).", "HSE06 single point, 3 runs (169 atoms): 492 to 898 s each on 16 vCPUs (AMD EPYC, Intel Xeon)."]}